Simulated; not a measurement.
{"material": "amorphous SiO₂/largely crystalline HfO₂ with an oxide layer of 75% Li and 25% W", "family": "dipole layers between amorphous silica and largely crystalline hafnia", "design": {"dopant": "Li", "codopant": "W", "share": 25}, "added_cations_1e14_per_cm2": {"Li": 5.44, "W": 1.81}, "method": "Learned potentials made this structure. NEP89 quenched the two films, and PET-MAD relaxed them, and then, with every mass set to 25 u, melted the middle of the stack at 5000 K, held it at 3200 K for 4.5 ps, cooled it to 1400 K in 9 ps and then to 100 K, and relaxed it. r²SCAN at 500 eV (PAW, Γ point, dipole correction) then relaxed it for up to 12 steps, towards 0.12 eV/Å. Atoms tagged 0 stayed where the potentials put them, and those tagged 2 moved as one body. The undoped stacks' and crystalline oxides' values were calculated beforehand in the DFT code, with the same PAW files. A threshold shift is the vacuum step of a blank, which is the same stack with a layer of HfO₂, less this stack's.", "check_against_measurements": "This method missed its check: for six elements, differences between mean shifts were 0.32 V off, where 0.25 was allowed and predicting no change gives 0.44. That supports a large change's direction, and not its size. The other quantities are unchecked. No measured shift was compared for Li. No measured shift was compared for W.", "limits": "There is no silicon channel, gate metal or fixed charge, and the layer was put at the interface by hand. The potentials have no explicit long-range electrostatics. PET-MAD's energies favour large dipoles more than r²SCAN's do, so it probably exaggerates differences between layers. The slab's free faces can set its gap. The melt's height is fixed by an assumed volume for each oxide, which the added thickness mostly repeats.", "note": "This is one small glass. Its step scatters from glass to glass by 0.6 to 1.2 V, depending on the layer, so only the mean of many is a prediction. A state's shares are as the DFT code divides it among the atoms, and another division would give other shares.", "zero_of_the_shifts": "The blank only adds HfO₂ to HfO₂, which should shift nothing, yet its vacuum step lies 0.26 ± 0.05 V from that of the stack with no layer, for an unknown cause. So the zero of these shifts is unsure by about that much, and those from the blank were mostly more negative than the measured ones.", "threshold_shift_of_all_cells_V": {"mean": -0.741, "standard_error": 0.079, "cells": 127, "mean_from_the_stack_with_no_layer": -0.474}, "r2SCAN": {"vacuum_step_hafnia_less_silica_eV": 1.214, "slab_gap_eV": 2.505, "highest_filled_state_shares": {"O": 0.95, "Si": 0.0, "Hf": 0.05, "W": 0.0, "Li": 0.0}, "lowest_empty_state_shares": {"O": 0.56, "Si": 0.42, "Hf": 0.0, "W": 0.0, "Li": 0.02}, "threshold_shift_V": -2.707, "largest_force_left_eV_per_angstrom": 0.109, "dopants": {"Li": {"effective_coordination_number": 3.29, "oxygen_bond_angstrom": 1.963, "share_of_its_oxygens_on_Si": 0.5, "share_of_its_oxygens_on_Hf": 0.44}, "W": {"effective_coordination_number": 4.37, "oxygen_bond_angstrom": 1.811, "share_of_its_oxygens_on_Si": 0.11, "share_of_its_oxygens_on_Hf": 0.67}}, "Si_O_Si_bridges": 44, "oxygens_on_one_Si": 7, "O_O_bonds": 0}, "HSE06_on_that_structure": {"vacuum_step_hafnia_less_silica_eV": 1.177, "slab_gap_eV": 3.537}, "structure_from_the_learned_potentials": {"cell_angstrom": [10.5, 10.5, 28.0], "elements": "O Si Si O O Si Si O O Si O O Si O O O O O Si O O O O O O O O O Si O O Si O O O Si Si O O O Si O O O Si O O Si O O Si Si Si O Si O O O O Si O O Si Si Si O Si Si O O O O Hf Hf O Hf Hf O O O Hf Hf O O O O O O O O O O Hf O O O Hf Hf Hf O O O O O O Hf O Hf O O O O O O O O O Hf Hf Hf O O O Hf O O O Hf O O Hf Hf Hf O O Hf O O Hf O O Hf O Hf W O O O Li Li Li Li O O O W O O Li O Li", "tags": "10001011111010010011000010101010111011110000100001011100011010100010011012111211221212221212222112122111222112121122222121111112121121222211112211111111111111111", "positions_angstrom": [[0.701, 9.391, 10.165], [2.773, 7.508, 5.964], [5.548, 6.995, 6.768], [3.584, 1.217, 7.709], [2.535, 2.162, 9.917], [3.217, 6.475, 8.474], [10.342, 4.91, 10.477], [2.908, 3.155, 12.343], [3.815, 10.353, 9.992], [4.339, 10.083, 11.558], [8.222, 2.496, 9.097], [2.497, 7.604, 7.563], [3.684, 2.149, 13.39], [8.548, 8.969, 5.806], [0.393, 4.509, 6.542], [10.488, 5.468, 13.942], [6.854, 7.806, 7.28], [10.115, 5.268, 8.905], [3.754, 1.311, 9.287], [3.586, 8.682, 11.803], [9.142, 8.653, 8.376], [6.147, 5.694, 6.006], [2.276, 0.732, 5.576], [8.913, 0.657, 7.343], [1.363, 4.387, 10.643], [10.33, 0.14, 5.198], [7.746, 9.237, 14.22], [8.212, 4.478, 7.25], [8.346, 8.354, 12.97], [4.796, 1.503, 5.426], [9.276, 3.803, 11.032], [2.027, 4.667, 6.496], [2.949, 6.945, 10.031], [8.433, 9.507, 11.783], [5.161, 2.045, 9.656], [0.05, 9.358, 8.796], [5.378, 3.653, 9.471], [3.868, 0.756, 12.524], [5.939, 10.044, 11.571], [1.819, 6.906, 12.525], [6.69, 4.342, 6.707], [7.545, 0.778, 5.082], [4.416, 7.71, 5.812], [2.776, 3.269, 6.086], [7.407, 0.071, 11.158], [5.593, 3.934, 7.849], [2.401, 5.958, 5.528], [9.656, 5.201, 7.358], [9.346, 6.672, 6.747], [7.671, 1.661, 11.528], [8.824, 0.057, 5.811], [2.706, 3.529, 10.796], [0.238, 6.61, 12.843], [9.925, 7.969, 13.332], [1.202, 10.078, 5.904], [2.55, 5.073, 7.984], [4.798, 6.534, 8.128], [10.132, 6.228, 11.362], [4.019, 4.291, 10.101], [6.364, 1.635, 5.839], [6.657, 4.015, 10.448], [6.475, 1.238, 7.422], [7.956, 2.994, 10.629], [3.366, 1.736, 6.193], [7.773, 1.135, 8.405], [0.888, 9.844, 7.494], [3.234, 7.058, 11.733], [8.456, 7.984, 7.072], [6.737, 3.186, 5.594], [4.393, 6.152, 12.274], [7.553, 0.013, 9.533], [1.851, 8.677, 5.31], [4.752, 3.061, 18.823], [4.615, 2.237, 22.492], [9.964, 9.956, 19.306], [8.089, 3.23, 18.771], [9.65, 6.458, 17.794], [2.864, 1.089, 22.916], [7.032, 9.148, 16.765], [5.761, 5.386, 15.695], [2.862, 10.155, 21.388], [6.367, 10.153, 21.387], [7.755, 4.142, 14.226], [4.614, 3.49, 20.91], [5.035, 7.588, 17.883], [6.367, 8.78, 22.857], [9.865, 8.779, 22.868], [8.125, 8.742, 20.905], [0.776, 6.934, 18.829], [2.862, 6.341, 22.917], [4.636, 2.98, 16.741], [4.615, 0.766, 21.101], [9.862, 4.9, 21.393], [8.114, 6.018, 21.097], [6.365, 1.088, 22.915], [7.864, 7.195, 18.565], [6.406, 6.237, 17.444], [4.614, 7.488, 22.489], [3.156, 1.467, 16.698], [1.106, 8.742, 20.905], [8.117, 3.492, 20.908], [3.93, 7.632, 14.747], [6.493, 2.194, 19.108], [6.414, 9.934, 19.28], [1.113, 0.769, 21.1], [2.861, 4.901, 21.395], [4.613, 6.015, 21.102], [1.002, 3.983, 18.638], [4.093, 9.993, 16.468], [6.366, 3.53, 22.863], [6.846, 1.255, 15.28], [8.116, 0.769, 21.096], [8.482, 0.551, 17.42], [2.926, 4.335, 19.186], [1.113, 3.491, 20.913], [2.86, 8.781, 22.856], [6.364, 6.34, 22.915], [8.116, 2.236, 22.49], [6.364, 4.902, 21.392], [6.281, 3.411, 15.357], [4.615, 8.74, 20.905], [1.758, 9.41, 14.46], [6.283, 4.786, 18.873], [8.202, 9.212, 18.612], [1.677, 2.583, 17.379], [9.97, 2.431, 18.628], [1.473, 0.061, 16.99], [8.116, 7.488, 22.488], [10.241, 2.561, 15.435], [9.86, 3.528, 22.866], [9.443, 4.38, 15.318], [1.045, 8.828, 18.616], [1.111, 7.489, 22.489], [2.831, 9.534, 19.264], [9.861, 6.336, 22.917], [9.864, 10.15, 21.39], [9.864, 1.085, 22.918], [1.112, 6.016, 21.101], [4.656, 9.415, 18.537], [7.853, 3.52, 16.808], [5.024, 2.884, 13.85], [10.395, 1.332, 16.962], [2.864, 3.53, 22.868], [1.113, 2.235, 22.495], [2.944, 8.774, 15.603], [9.674, 0.051, 15.284], [8.35, 6.085, 16.207], [4.042, 1.195, 18.485], [7.33, 6.07, 14.487], [2.472, 8.938, 10.062], [0.993, 0.715, 14.318], [10.467, 8.793, 15.346], [2.768, 1.697, 14.649], [0.222, 4.915, 16.942], [9.599, 4.865, 19.255], [7.86, 10.372, 15.699], [7.453, 7.067, 12.797], [2.067, 7.882, 16.836], [4.47, 5.94, 14.229], [9.824, 8.451, 17.269], [6.215, 6.072, 11.912]]}, "structure_after_r2SCAN": {"cell_angstrom": [10.5, 10.5, 28.0], "elements": "O Si Si O O Si Si O O Si O O Si O O O O O Si O O O O O O O O O Si O O Si O O O Si Si O O O Si O O O Si O O Si O O Si Si Si O Si O O O O Si O O Si Si Si O Si Si O O O O Hf Hf O Hf Hf O O O Hf Hf O O O O O O O O O O Hf O O O Hf Hf Hf O O O O O O Hf O Hf O O O O O O O O O Hf Hf Hf O O O Hf O O O Hf O O Hf Hf Hf O O Hf O O Hf O O Hf O Hf W O O O Li Li Li Li O O O W O O Li O Li", "tags": "10001011111010010011000010101010111011110000100001011100011010100010011012111211221212221212222112122111222112121122222121111112121121222211112211111111111111111", "positions_angstrom": [[0.714, 9.439, 10.154], [2.773, 7.508, 5.964], [5.548, 6.995, 6.768], [3.584, 1.217, 7.709], [2.56, 2.203, 9.881], [3.217, 6.475, 8.474], [10.377, 4.956, 10.475], [2.98, 3.246, 12.28], [3.877, 10.378, 9.961], [4.431, 10.134, 11.529], [8.268, 2.485, 9.088], [2.497, 7.604, 7.563], [3.856, 2.284, 13.285], [8.548, 8.969, 5.806], [0.393, 4.509, 6.542], [10.634, 5.539, 13.782], [6.854, 7.806, 7.28], [10.115, 5.268, 8.905], [3.782, 1.339, 9.286], [3.668, 8.74, 11.753], [9.142, 8.653, 8.376], [6.147, 5.694, 6.006], [2.276, 0.732, 5.576], [8.913, 0.657, 7.343], [1.391, 4.421, 10.597], [10.33, 0.14, 5.198], [7.883, 9.397, 14.061], [8.212, 4.478, 7.25], [8.488, 8.46, 12.878], [4.796, 1.503, 5.426], [9.312, 3.848, 11.017], [2.027, 4.667, 6.496], [2.99, 6.978, 10.011], [8.576, 9.559, 11.637], [5.188, 2.072, 9.65], [0.05, 9.358, 8.796], [5.406, 3.675, 9.474], [4.01, 0.879, 12.415], [6.025, 10.023, 11.558], [1.928, 6.989, 12.456], [6.69, 4.342, 6.707], [7.545, 0.778, 5.082], [4.416, 7.71, 5.812], [2.776, 3.269, 6.086], [7.468, 0.089, 11.131], [5.593, 3.934, 7.849], [2.401, 5.958, 5.528], [9.656, 5.201, 7.358], [9.346, 6.672, 6.747], [7.72, 1.68, 11.494], [8.824, 0.057, 5.811], [2.738, 3.58, 10.749], [0.348, 6.715, 12.745], [10.068, 8.08, 13.234], [1.202, 10.078, 5.904], [2.55, 5.073, 7.984], [4.798, 6.534, 8.128], [10.225, 6.333, 11.264], [4.044, 4.338, 10.043], [6.364, 1.635, 5.839], [6.706, 4.035, 10.404], [6.475, 1.238, 7.422], [8.003, 3.021, 10.617], [3.366, 1.736, 6.193], [7.773, 1.135, 8.405], [0.888, 9.844, 7.494], [3.349, 7.115, 11.703], [8.456, 7.984, 7.072], [6.737, 3.186, 5.594], [4.521, 6.212, 12.203], [7.516, 0.015, 9.501], [1.851, 8.677, 5.31], [4.976, 3.356, 18.628], [4.85, 2.591, 22.262], [10.199, 10.281, 19.055], [8.297, 3.536, 18.586], [9.876, 6.728, 17.561], [3.099, 1.443, 22.686], [7.228, 9.349, 16.589], [5.958, 5.595, 15.504], [3.097, 10.508, 21.159], [6.602, 10.507, 21.157], [7.923, 4.311, 14.017], [4.85, 3.844, 20.681], [5.228, 7.832, 17.699], [6.602, 9.134, 22.627], [10.1, 9.133, 22.639], [8.361, 9.096, 20.676], [0.995, 7.206, 18.602], [3.097, 6.695, 22.688], [4.828, 3.218, 16.537], [4.85, 1.119, 20.872], [10.097, 5.253, 21.163], [8.349, 6.372, 20.868], [6.601, 1.442, 22.686], [8.093, 7.459, 18.358], [6.632, 6.536, 17.222], [4.849, 7.842, 22.259], [3.355, 1.702, 16.586], [1.341, 9.096, 20.676], [8.352, 3.846, 20.679], [4.158, 7.947, 14.529], [6.714, 2.501, 18.932], [6.644, 10.242, 19.058], [1.349, 1.123, 20.87], [3.096, 5.255, 21.166], [4.848, 6.369, 20.873], [1.225, 4.257, 18.432], [4.284, 10.247, 16.304], [6.601, 3.884, 22.634], [7.012, 1.453, 15.081], [8.352, 1.122, 20.867], [8.635, 0.8, 17.215], [3.146, 4.627, 18.942], [1.348, 3.844, 20.683], [3.095, 9.135, 22.627], [6.599, 6.694, 22.686], [8.352, 2.589, 22.261], [6.599, 5.256, 21.163], [6.458, 3.601, 15.178], [4.85, 9.094, 20.676], [1.95, 9.671, 14.244], [6.524, 5.083, 18.632], [8.416, 9.47, 18.439], [1.853, 2.795, 17.234], [10.148, 2.71, 18.446], [1.673, 0.274, 16.79], [8.351, 7.842, 22.259], [10.452, 2.722, 15.284], [10.095, 3.882, 22.637], [9.589, 4.507, 15.194], [1.27, 9.104, 18.41], [1.346, 7.843, 22.26], [3.051, 9.826, 19.027], [10.096, 6.69, 22.688], [10.1, 10.504, 21.161], [10.099, 1.438, 22.688], [1.347, 6.37, 20.872], [4.891, 9.65, 18.369], [8.046, 3.704, 16.583], [5.212, 3.033, 13.636], [10.584, 1.536, 16.845], [3.099, 3.884, 22.638], [1.348, 2.589, 22.265], [3.139, 9.054, 15.405], [9.84, 0.254, 15.099], [8.538, 6.296, 16.01], [4.252, 1.497, 18.342], [7.509, 6.206, 14.352], [2.49, 8.998, 10.14], [1.134, 0.992, 14.236], [10.697, 9.048, 15.177], [2.961, 1.869, 14.547], [0.423, 5.152, 16.722], [9.821, 5.166, 19.028], [8.041, 10.582, 15.525], [7.607, 7.171, 12.669], [2.25, 8.109, 16.589], [4.621, 6.17, 14.22], [10.03, 8.725, 17.057], [6.351, 6.091, 11.931]]}, "run_times": ["melt and quench of 2 cells with the learned potential PET-MAD, 64 runs (161 atoms): 2,930 to 5,419 s each on 4 vCPUs (AMD EPYC, Intel Xeon).", "r²SCAN relaxation, 127 runs (161 atoms): 95 to 744 s each on 16 vCPUs (AMD EPYC, Intel Xeon).", "HSE06 single point, 4 runs (161 atoms): 447 to 603 s each on 16 vCPUs (AMD EPYC, Intel Xeon)."]}